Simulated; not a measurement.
{"formula": "Au2GaSn8", "space_group": "C2/m", "property": "Mössbauer parameters", "of": {"nucleus": "197Au"}, "method": {"name": "r²SCAN", "program": "dft", "known_error": "Those of linear gold(I) were 11 to 38% too small, and those of square-planar gold(III) up to 1.9 mm/s off, most of all where the measured one is near zero."}, "notes": ["Spin–orbit coupling is left out, which can move the gradients at and beside Au and Sn. In our tests it moved some heavy elements' by next to nothing, and Bi's in Bi₂Se₃ by over half.", "Where the asymmetry is near 1, the signs and Vzz's axis say little.", "The line was fitted to shifts from −1.47 to +2.45 mm/s, so one outside that range may be further off.", "The remaining notes are on the crystal's structure and ground state.", "r²SCAN puts grey tin, the reference for Sn, about 0.1 eV per atom too far below white tin, the metal (against the real difference in Mehl et al., arXiv:2010.07168). So a metal's formation energy can be about 0.1 eV too high for each Sn atom, as our fit to measured intermetallics also finds, with a wide scatter. That changes its energy above the hull only where elemental Sn is a competing phase."], "caution": "The crystal's structure or ground state is in some doubt; see the notes after the results.", "structure": {"cell": {"a": 17.226, "b": 4.311, "c": 7.852, "beta": 80.41}, "sites": [["Au", "4i", 0.2868, 0, 0.2361], ["Ga", "2a", 0, 0, 0], ["Sn", "4i", 0.0693, 0, 0.3489], ["Sn", "4i", 0.1752, 0, 0.9888], ["Sn", "4i", 0.3074, 0, 0.5857], ["Sn", "4i", 0.4515, 0, 0.227]], "relaxed_in": "r²SCAN", "starting_structure": "a calculated one from the Alexandria database"}, "values": {"sites": {"Au": {"isomer_shift_mm_per_s": null, "quadrupole_splitting_mm_per_s": 0.83, "Vzz_1e21_V_per_m2": 6.84, "asymmetry": 0.98}}}, "ground_state": {"method": "r²SCAN", "program": "dft", "energy_above_hull_meV_per_atom": 126, "magnetic_order": "none"}, "notes_on_the_results": {"notes": ["The parameters are for atoms at rest. Velocities are for the γ ray of 77.3 keV. The splitting has the sign of eQVzz, for the ground level's tabulated quadrupole moment Q of +547 mb (Stone, IAEA, INDC(NDS)-0833, 2021).", "At Au the isomer shift comes out as +3.33 mm/s.", "At Au, a coarser mesh of k-points changes the quadrupole splitting by 0.05 mm/s.", "At Au the asymmetry is so near 1 that the quadrupole splitting and Vzz have no sign.", "By Löwdin's projections in the DFT code, Au's d orbitals hold 9.59 electrons, and dxy + dx²−y² − (dxz + dyz)/2 − dz² is −0.02, with z along the axis of Vzz. These counts move charge from anions to cations, so they compare only between sites with like neighbours, and to about 0.03 electron. A positive imbalance makes Vzz more positive, but uneven p orbitals, which aren't counted, often outweigh it.", "The isomer shift is against a source in Pt, from the density at the nucleus by a straight line that is fitted to the measured shifts of 12 sites. It misses those by nearly a fifth of their range, so the shift isn't given as a value.", "The remaining notes are on the crystal's structure and ground state.", "The crystal's relaxation moved far from the starting structure."]}, "run_times": {"this_property": ["r²SCAN single point with electric field gradients (11 atoms, 756 k-points): 54 s on 16 vCPUs (Intel Xeon).", "r²SCAN single point with electric field gradients on a coarser k-mesh as a check (11 atoms, 360 k-points): 94 s on 4 vCPUs (Intel Xeon).", "r²SCAN single point (11 atoms, 360 k-points): 36 s on 16 vCPUs (Intel Xeon).", "Together these used 30 vCPU-minutes."]}}